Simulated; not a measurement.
{"formula": "Cu5MnF12", "space_group": "C2/m", "property": "band gap and magnetic moments under pressure", "method": {"name": "r²SCAN+U (U = 1.7 eV on Mn), from cells of slightly less and more volume with the shape and atoms relaxed, at 0 K", "program": "dft", "known_error": "In our tests of r²SCAN on nine mostly stiff crystals without moments, the gap's dE/d ln V was on average 1.0 eV from the measured one and its dE/dP 7 meV per GPa, though a soft crystal's error per GPa can be many times that, and those tests say nothing of a magnet's slopes."}, "notes": ["The remaining notes are on the crystal's structure and ground state.", "r²SCAN+U can choose the wrong magnetic order, or give one to a crystal that really has none."], "caution": "Some of these results are doubtful; see the notes after them.", "values": {"gap_slope_with_pressure_meV_per_GPa": -26.8, "gap_slope_with_log_volume_eV": 2.55, "least_direct_gap_slope_with_log_volume_eV": null, "log_moment_slope_with_log_volume": 0.16, "hydrostatic_bulk_modulus_GPa": 95.4}, "structure": {"cell": {"a": 6.555, "b": 6.452, "c": 9.903, "beta": 95.07}, "sites": [["Cu", "2a", 0, 0, 0], ["Cu", "4i", 0.0104, 0, 0.67], ["Cu", "4i", 0.4965, 0, 0.1636], ["Mn", "2d", 0, 0.5, 0.5], ["F", "4g", 0, 0.2938, 0], ["F", "4i", 0.1926, 0, 0.4816], ["F", "4i", 0.2077, 0, 0.1516], ["F", "4i", 0.2135, 0, 0.8235], ["F", "8j", 0.0037, 0.2958, 0.6691]], "relaxed_in": "r²SCAN+U (U = 1.7 eV on Mn)", "starting_structure": "a guess, made by putting other elements into another crystal's structure, and relaxing or resizing it with learned potentials"}, "ground_state": {"method": "r²SCAN+U", "program": "dft", "energy_above_hull_meV_per_atom": 13, "band_gap_eV": 0.24, "magnetic_order": "antiferromagnetic"}, "notes_on_the_results": {"notes": ["With 1% less and more volume (steps of 0.01 in ln V), and the shape and atoms relaxed, in the same magnetic order, the pressure changes by +0.99 and −0.92 GPa, which is a bulk modulus of 95.4 GPa. Each 1% of volume changes a by 0.44%, b by 0.29% and c by 0.30%, and the angles too.", "The r²SCAN+U gap changes by −25 meV when squeezed and by +26 meV when stretched, so dE/d ln V is 2.55 eV and dE/dP is −26.8 meV per GPa.", "The least direct gap is given no slope, since the cell folds the bands of a smaller one.", "The integral of the spin density's size, which is 0.53 μB per atom, changes by −0.16% when squeezed and by +0.15% when stretched, so d ln m/d ln V is 0.16.", "Its elastic constants didn't settle whether the structure is mechanically stable, and these results are for it with its symmetry kept.", "The remaining notes are on the crystal's structure and ground state.", "In its magnetic order, a distortion shifts atoms by up to 0.01 Å, which is averaged out in the structure that is given.", "The crystal has moments on Cu, which has no U, and in our tests on such compounds so narrow a gap in r²SCAN+U was typically a seventh of HSE06's."]}, "run_times": {"this_property": ["r²SCAN+U relaxation in a fixed cell, 7 runs (36 atoms, 100 k-points, spin-polarised): from 57 s (1 step) to 2.0 min (4 steps) on 16 vCPUs (AMD EPYC), summing to 11 min.", "r²SCAN+U single point with band energies, 3 runs (36 atoms, 100 k-points, bands at 86 k-points, spin-polarised): 96 s to 1.7 min each on 16 vCPUs (AMD EPYC), summing to 5.0 min.", "Together these used 4.3 vCPU-hours."]}}